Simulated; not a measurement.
{"formula": "InWO4", "space_group": "Cmmm", "property": "lattice thermal conductivity", "of": {"temperature_K": 300}, "method": {"name": "the phonons' Boltzmann equation with three-phonon, four-phonon and isotope scattering but none by spins, and wave-like tunnelling between branches, on forces from r²SCAN+U", "program": "The DFT code, phono3py 4.13 and FourPhonon 1.3, with our own scripts for the force constants", "known_error": "In our test of r²SCAN near 300 K on 44 crystals that are bonded in three dimensions, it lay typically 13% above single crystals' measured values and 50% above polycrystals', and one in ten was off by a factor of 2. None of those was a metal or a magnet, or held hydrogen."}, "notes": ["The crystal is taken as perfectly ordered, and any mixing of its elements on one kind of site, as in a solid solution, would usually lower the conductivity, and greatly if their masses differ widely.", "The conductivity is a mean over directions, for the perfect lattice as it is at 0 K, whether or not that survives to this temperature.", "The force constants were fitted to the forces in 156 randomly displaced supercells, with Born charges found by perturbation theory with PBEsol+U, on the crystal as relaxed in that, with a U of 6.2 eV on W.", "The forces are those of the ferromagnetic state that was calculated, at 0 K. Heat that the spins carry is left out, and so is their scattering of phonons. That scattering would lower the lattice's part, above all where the spins are disordered. In our test at 300 K, MnF₂, MnO and MnTe, and NiO and Fe₂O₃ with a U, came out at 0.7 to 1.4 times their measured conductivities, but Cr₂O₃ at 3.4 times.", "The strongest bonds set the cubic forces' share, which says little of a loosely held atom.", "The carriers' medians are weighted by the heat that each mode carries, and that of the free path needn't be the product of the other two. These medians follow whichever modes still carry the heat, so more scattering can raise them.", "The carriers' speed along a direction is only its part that way, and the figures that name no direction are of the mean.", "Branches are counted from the lowest at each wavevector.", "The phonons' mesh has 2,142 wavevectors, and a listed mode's share of the heat is that of all its equivalent wavevectors together. The modes nearest Γ also stand for the longer waves that the mesh misses, so their shares, and those of the lowest frequencies, depend on the mesh.", "Tunnelling between branches is in the conductivity, and is left out of the shares of the heat and of the medians.", "The grains' walls are taken to scatter every phonon. The values by axis within one grain have the bulk crystal's tunnelling.", "The heat capacity and the diffusivity too are the vibrations' alone.", "Wavevectors q are in the reciprocal axes of the conventional cell.", "The values leave out spin–orbit coupling.", "The remaining notes are on the crystal's structure and ground state.", "The gap in r²SCAN+U may be too narrow, but a U on Mo or W can also open a gap in a crystal that is really a metal.", "The magnetic orders were compared without spin–orbit coupling, which is strong on W, and can change which is lowest.", "r²SCAN+U can choose the wrong magnetic order, or give one to a crystal that really has none.", "A U can give moments to a compound with one d electron that really has none, as it does the metal SrVO₃, and VO₂, whose ions really pair."], "caution": "The crystal's structure or ground state is in some doubt; see the notes after the results.", "structure": {"cell": {"a": 6.641, "b": 6.765, "c": 3.235}, "sites": [["In", "2a", 0, 0, 0], ["W", "2c", 0.5, 0, 0.5], ["O", "4h", 0.2141, 0, 0.5], ["O", "4i", 0, 0.318, 0]], "relaxed_in": "r²SCAN+U (U = 3 eV on W)", "starting_structure": "a calculated one, made by putting other elements into a structure from the Materials Project or the Crystallography Open Database and relaxing it with the learned potential PET-OMat"}, "values": {"conductivity_W_per_m_K": 27, "conductivity_by_axis_W_per_m_K": {"a": 23, "b": 18, "c": 42}, "isotopically_pure_conductivity_W_per_m_K": 28, "conductivity_in_100_nm_grains_W_per_m_K": 16, "conductivity_by_axis_within_one_100_nm_grain_W_per_m_K": {"a": 13, "b": 10, "c": 25}, "frequency_below_which_heat_is_carried_in_100_nm_grains_cm-1": {"50%": 116, "90%": 257}, "percent_of_heat_by_the_lowest_three_branches_in_100_nm_grains": 62, "lattice_thermal_diffusivity_mm2_per_s": 11, "isochoric_heat_capacity_MJ_per_m3_K": 2.59, "heat_carriers": {"median_free_path_nm": 54, "median_speed_km_per_s": 3.2, "median_lifetime_ps": 15, "percent_of_heat_capacity_that_carries_half_the_heat": 2.8}, "heat_carriers_along_the_best_direction": {"median_speed_km_per_s": 3.0, "median_lifetime_ps": 13, "percent_of_heat_capacity_that_carries_half_the_heat": 1.9}, "heat_carriers_along_the_worst_direction": {"median_speed_km_per_s": 2.4, "median_lifetime_ps": 17, "percent_of_heat_capacity_that_carries_half_the_heat": 0.93}, "frequency_below_which_heat_is_carried_cm-1": {"50%": 90, "90%": 217}, "percent_of_heat_by_frequency_cm-1": {"0 to 50": 24, "50 to 100": 33, "100 to 150": 22, "150 to 200": 9, "200 to 250": 6, "250 to 300": 3, "over 300": 4}, "percent_of_heat_by_branch": {"1": 26, "2": 25, "3": 24, "4": 9, "5": 4, "6": 3, "7 to 18": 9}, "modes_that_carry_the_most_heat": [{"branch": 1, "at": "q = (0, 0, 1/17)", "equivalent_wavevectors": 2, "frequency_cm-1": 18, "speed_km_per_s": 3.0, "lifetime_ps": 630, "percent_of_heat": 1.9}, {"branch": 2, "at": "q = (0, 1/7, 0)", "equivalent_wavevectors": 2, "frequency_cm-1": 20, "speed_km_per_s": 2.7, "lifetime_ps": 550, "percent_of_heat": 1.8}, {"branch": 1, "at": "q = (1/9, 0, 1/17)", "equivalent_wavevectors": 4, "frequency_cm-1": 21, "speed_km_per_s": 2.8, "lifetime_ps": 370, "percent_of_heat": 1.6}, {"branch": 3, "at": "q = (1/9, 1/7, 1/17)", "equivalent_wavevectors": 8, "frequency_cm-1": 66, "speed_km_per_s": 6.2, "lifetime_ps": 36, "percent_of_heat": 1.6}, {"branch": 2, "at": "q = (0, 0, 1/17)", "equivalent_wavevectors": 2, "frequency_cm-1": 24, "speed_km_per_s": 3.9, "lifetime_ps": 260, "percent_of_heat": 1.4}, {"branch": 3, "at": "q = (1/9, 0, 1/17)", "equivalent_wavevectors": 4, "frequency_cm-1": 59, "speed_km_per_s": 7.0, "lifetime_ps": 47, "percent_of_heat": 1.3}, {"branch": 1, "at": "q = (0, 1/7, 1/17)", "equivalent_wavevectors": 4, "frequency_cm-1": 28, "speed_km_per_s": 3.4, "lifetime_ps": 170, "percent_of_heat": 1.2}, {"branch": 2, "at": "q = (1/9, 0, 0)", "equivalent_wavevectors": 2, "frequency_cm-1": 21, "speed_km_per_s": 3.6, "lifetime_ps": 290, "percent_of_heat": 1.2}], "heat_capacity_weighted_anharmonic_linewidth_percent_of_frequency": 1.2, "cubic_forces_at_classical_thermal_displacements_percent_of_harmonic": 14, "four_phonon_percent_of_heat_carrying_phonons_scattering": 5, "tunnelling_percent_of_conductivity": 1}, "ground_state": {"method": "r²SCAN+U", "program": "dft", "energy_above_hull_meV_per_atom": 0, "magnetic_order": "ferromagnetic", "kind_of_order_is_decided_in_this_method": false}, "notes_on_the_results": {"notes": ["The conductivity would be 6% higher without four-phonon scattering, and 1% lower in the relaxation-time approximation.", "Our own correction for the longest sound waves, which phono3py's mesh samples poorly, gives 8% of the conductivity.", "By the fitted force constants, the lowest optical mode at Γ is 96 cm⁻¹, moving the atoms mostly along c, with 47% of its kinetic energy on In and 44% on W; and the lowest mode of the waves that double the cell, at the zone-boundary point q = (1, 0, 0), is 56 cm⁻¹, moving the atoms mostly along a, with 53% of its kinetic energy on W and 40% on In.", "A separate calculation of its harmonic spectrum, by frozen waves, found no imaginary mode at its own wavevectors.", "The remaining notes are on the crystal's structure and ground state.", "The magnetic order is undecided, since the lowest states are too close to rank with confidence.", "The gap depends on the order: in r²SCAN+U and on the same k-points, another state, with opposed spins and no net moment, has a gap that is 0.12 eV wider.", "A U works against bonds between atoms of Mo or W, and favours moments in their place: in our tests with r²SCAN, it removed the pairs of MoO₂'s measured structure, and took the real La₂Mo₂O₇ from 9 to 67 meV per atom above the hull. Here such atoms have moments and lie near enough to bond, so those moments, the structure and any gap may be false, and the crystal may seem more stable than it is."]}, "run_times": {"this_property": ["Drawing of randomly displaced supercells: 1 s on 4 vCPUs (Intel Xeon).", "r²SCAN+U single point, 156 runs (spin-polarised): from 13 s (18 atoms, 16 k-points) to 38 s (30 atoms, 12 k-points) on 4 vCPUs (AMD EPYC), summing to 65 min.", "r²SCAN+U single point, 4 runs (30 atoms, spin-polarised): from 15 s (16 k-points) to 16 s (3×3×3 k-mesh) on 16 vCPUs (AMD EPYC), summing to 62 s.", "PBEsol+U single point, 5 runs (6 atoms, spin-polarised): from 6 s (128 k-points) to 9 s (512 k-points) on 4 vCPUs (AMD EPYC), summing to 33 s.", "PBEsol+U search for the lowest filling of the orbitals, 2 runs (6 atoms, 45 k-points, spin-polarised, light settings): 3 to 10 s each on 4 vCPUs (AMD EPYC).", "PBEsol+U relaxation (6 atoms, 128 k-points, spin-polarised, 5 steps): 10 s on 4 vCPUs (AMD EPYC).", "PBEsol+U single point with band energies, 3 runs (6 atoms, 512 k-points, spin-polarised): from 11 s (bands at 61 k-points) to 13 s (bands at 67 k-points) on 4 vCPUs (AMD EPYC), summing to 37 s.", "PBEsol+U DFPT permittivity and Born charges with their ground state (6 atoms, 192 k-points, 768-point k-mesh for the field's response in a reduced basis, 1,600-point k-mesh for the sum of the electric susceptibility, spin-polarised): 2.8 min on 4 vCPUs (AMD EPYC).", "phono3py and FourPhonon, phonon Boltzmann transport with three-phonon scattering and randomly sampled four-phonon processes, after a fit of force constants to given forces (6 atoms, 2,142 three-phonon q-points): 3.8 min on 16 vCPUs (Intel Xeon).", "Together these used 5.9 vCPU-hours."]}}